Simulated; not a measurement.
{"formula": "GdDyS2Cl2", "space_group": "Pmm2", "property": "refractive index and optical absorption", "method": {"name": "r²SCAN+rVV10 by independent particles, moved to HSE06's gap, without excitons, local fields, phonons or spin–orbit coupling", "program": "our DFT code", "known_error": "We have no test on magnets or with 4f electrons held in the core, and in our tests on 54 other crystals with direct gaps over 1.2 eV, it missed the refractive index measured below the gap by 3% on average."}, "notes": ["Spin–orbit coupling, which is left out, may lower the onsets.", "The onsets share the error of HSE06's gap. In our tests on six semiconductors with 4f electrons in the core, HSE06's gap was narrower than the measured one, mostly an edge of absorption, by 0.35 eV on average and by up to 0.6.", "The remaining notes are on the crystal's structure and ground state.", "Dy is calculated as trivalent, with its 4f electrons held in the core, so their moment and levels are left out. Its PAW file is pslibrary's, regenerated with an added f projector that was set by agreement with VASP.", "The gap in r²SCAN+rVV10 is usually too narrow, but the 4f levels that are left out, above all Pr's and Tb's, can really lie inside a wide gap, and make the real one narrower still.", "r²SCAN+rVV10 can choose the wrong magnetic order, or give one to a crystal that really has none."], "caution": "The crystal's structure or ground state is in some doubt; see the notes after the results.", "structure": {"cell": {"a": 4.03, "b": 5.351, "c": 7.418}, "sites": [["Gd", "1a", 0, 0, 0], ["Dy", "1d", 0.5, 0.5, 0.3193], ["S", "1b", 0, 0.5, 0.0686], ["S", "1c", 0.5, 0, 0.2565], ["Cl", "1b", 0, 0.5, 0.5542], ["Cl", "1c", 0.5, 0, 0.7598]], "relaxed_in": "r²SCAN+rVV10", "starting_structure": "a calculated one from the Open Quantum Materials Database"}, "values": {"refractive_index_at_long_wavelengths": 2.11, "electronic_permittivity": 4.44, "refractive_index_at_589_nm": 2.19, "refractive_index_at_589_nm_by_polarisation": {"along a": 2.18, "along b": 2.3, "along c": 2.08}, "birefringence_at_long_wavelengths": 0.178, "birefringence_at_589_nm": 0.224, "abbe_number": 18, "onset_of_direct_absorption_at_1_per_μm_eV": 3.91, "onset_above_band_gap_eV": 0.12, "onset_of_direct_absorption_at_10_per_μm_eV": 4.25, "direct_absorption_at_589_nm_per_μm": 0, "efficiency_of_an_ideal_solar_cell_0.5_μm_thick_by_direct_absorption_percent": 0.1}, "ground_state": {"method": "r²SCAN+rVV10", "program": "our DFT code", "energy_above_hull_meV_per_atom": 32, "magnetic_order_without_the_4f_moments_of_Dy": "antiferromagnetic"}, "notes_on_the_results": {"notes": ["Every transition is moved up by 0.67 eV, which makes the least direct gap 3.80 eV, as in HSE06. That is also its band gap, to within 0.02 eV.", "The transition across r²SCAN+rVV10's least direct gap is weak: its Kane energy 2|p|²/m is 0.04 eV, as a mean over polarisations (0.00 along a, 0.11 along b and 0.00 along c). The first transition at that point whose mean Kane energy is 1 eV or more lies 0.79 eV higher.", "Some polarisation reaches 1 per μm at 3.89 eV, and at 4.02 eV all of them do, a spread of 0.13 eV. By axis, it is first reached at 3.89 eV along a, 3.94 eV along b and 4.02 eV along c.", "Up to 11 eV, the mean ε₂, smoothed by 0.1 eV, has peaks of 5.2 at 5.0 eV, 5.2 at 7.1 eV and 6.4 at 8.5 eV.", "In a magnet one shift for all transitions is crude, and those within an ion's own shell, which colour many such crystals, are missing. Local fields would lower the index and the absorption most for light polarised perpendicular to its layers. In our tests on four layered semiconductors, that index less the one within the layers was 0.2 to 0.6 too high, so a large birefringence may be half the real one, and a small one many times too small or of the wrong sign. The 4f electrons of Dy are held in the core, so every transition from or to them is missing, and the real crystal can absorb light below these onsets. r²SCAN+rVV10 misplaces the f levels of Gd, so the transitions from or to them are unreliable.", "The remaining notes are on the crystal's structure and ground state.", "The crystal's relaxation moved far from the starting structure."]}, "run_times": {"this_property": ["Our DFT code, HSE06 single point with band energies (12 atoms, 3×3×3 k-mesh, bands at 4 k-points, spin-polarised): 6.0 min on 16 vCPUs (Intel Xeon).", "Our DFT code, r²SCAN+rVV10 single point with independent-particle optics (12 atoms, 128 k-points, 64-point k-mesh for the optics, 147 bands, k·p interpolation between the k-points, spin-polarised): 1.7 min on 16 vCPUs (Intel Xeon).", "Our DFT code, r²SCAN+rVV10 single point with independent-particle optics (12 atoms, 128 k-points, 1 k-point for the optics, 60 empty bands, spin-polarised): 76 s on 16 vCPUs (Intel Xeon).", "Together these used 2.4 vCPU-hours."]}}